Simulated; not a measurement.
{"formula": "MnCo", "space_group": "Cmmm", "property": "magnetic ground state among collinear orders", "method": {"name": "r²SCAN", "program": "dft", "known_error": "On metals of V to Ni other than oxides and halides in our tests, it told rightly whether a magnet has a net moment or is an antiferromagnet in 82 of 96, made strong magnets' net moments 14% too large on average, and gave moments to 13 of 22 that have no magnetic order. Its competing phases and elements may have used any of our builds. Put on one zero, their energies agreed within 0.13 meV per atom in nine of ten, but about one magnetic run in fifty ended in another state."}, "notes": ["The moments are spins alone, and a site's is that within a sphere whose radius is about 0.4 of its atom's shortest bond.", "A label such as Mn1 counts that element's sites, in the structure's order.", "r²SCAN puts the magnetic metals Cr, Fe and Co too low in energy beside many of their compounds, so one that has been made can seem unstable, most of all where that element is among its competing phases.", "Plain r²SCAN's moments in the antiferromagnetic metals that we tested were about right where the measured ones are large, but 1 to 2 μB too high where those are about 2 μB or less. Plain r²SCAN also gives moments, small or large, to many metals that have no magnetic order.", "r²SCAN's large moments on Mn made several metals' volumes over 5% too large in our tests."], "caution": "Some of these results are doubtful; see the notes after them.", "structure": {"cell": {"a": 2.915, "b": 12.122, "c": 4.023}, "sites": [["Mn", "2a", 0, 0, 0], ["Mn", "4j", 0, 0.1631, 0.5], ["Co", "2c", 0.5, 0, 0.5], ["Co", "4i", 0, 0.3304, 0]], "relaxed_in": "r²SCAN", "starting_structure": "a calculated one from the Alexandria database"}, "values": {"magnetic_order": "antiferromagnetic", "kind_of_order_is_decided_in_this_method": true, "net_moment_μB_per_formula_unit": 0.0, "site_moments_μB": {"Mn1": [3.22, -3.22], "Mn2": [3.28, -3.28], "Co1": [1.58, -1.58], "Co2": [1.4, -1.4]}, "list_of_orders": [{"order": "parallel spins", "energy_meV_per_magnetic_atom": 0}, {"order": "the ground state's order (spins opposed in all of the Co2–Co2 pairs at 2.36 Å, none of the Co1–Mn1 pairs at 2.50 Å and none of the Co2–Mn1 pairs at 2.61 Å)", "energy_meV_per_magnetic_atom": 12.8}, {"order": "spins opposed in none of the Co2–Co2 pairs at 2.36 Å, half of the Co1–Mn1 pairs at 2.50 Å and none of the Co2–Mn1 pairs at 2.61 Å", "energy_meV_per_magnetic_atom": 104}]}, "ground_state": {"method": "r²SCAN", "program": "dft", "energy_above_hull_meV_per_atom": 81}, "notes_on_the_results": {"notes": ["By their coarse meshes of k-points, the list's energies can be several meV off.", "The crystal's relaxation moved far from the starting structure.", "Another structure of this formula, one from the Materials Project in space group Pm-3m, lies 10 meV per atom below the crystal.", "Spins are opposed in all of the Co2–Co2 pairs at 2.43 Å and in none of the Co1–Mn2 pairs at 2.46 Å. The spins form (010) layers 2.0 Å apart, three up and three down.", "This is the lowest state found from 35 collinear starts. The list's distances and energies, per Mn or Co atom, are from rougher runs with fewer k-points, on the structure relaxed from parallel spins. With the two compared states relaxed and with the full k-points, this state lies 8.4 meV per Mn or Co atom below parallel spins. The list leaves out further states, from +137 up.", "This order ends lower than in the list, after a relaxation that strains the crystal by up to 2.4% and shifts atoms by up to 0.07 Å."]}}